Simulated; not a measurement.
{"step": "CCHCHCHCHC* → CCHCHCHCC* + H*", "face": "Ir(100)", "about": "Part of a network of reactions for the thermal atomic layer deposition of Ir on itself. The slab was cut from the crystal at rev-vdW-DF2's lattice (a = 3.859 Å), and is 7.7 Å thick, with its lowest 60% of atoms held. In rev-vdW-DF2 its surface energy is 22% above that of the lowest face that was tried, (111). In rev-vdW-DF2's tests of this slab with Cl, CO and an adatom, a finer k-mesh than the energies' moved an energy of adsorption by up to 0.009 eV (0.5%), a wider cell (where the site was the same) by 0.02 eV (0.9%), and more held layers by 0.06 eV (3.3%), where the percentages are of those energies' mean size. This face is as it was cut. A real clean Ir(100) takes on a denser, nearly hexagonal top layer, which many adsorbates undo, and which wasn't calculated.", "method": "Plane-wave PAW DFT in our DFT code. rev-vdW-DF2 made the structures and vibrations, from starts that learned potentials proposed, and r²SCAN+rVV10, optB88-vdW and RPBE are single points on those structures. optB88-vdW is close kin to rev-vdW-DF2, so their agreement shows little, and RPBE has no dispersion, so it binds large fragments too weakly. A star marks what is adsorbed. Each fragment is alone in its cell on a clean face, where a film that grows is crowded and rough. Energies are electronic, with no zero-point energy unless they say so. The slab is Ir80, with its lowest 48 atoms held, in a cell of 1.19 nm² by 25 Å, with a dipole correction. Its k-mesh is 2×2 shifted for structures and 3×3 shifted for energies, which are extrapolated from a Gaussian smearing of 0.2 eV. Each energy had a search for lower electronic states. rev-vdW-DF2's also tested for a magnet, and the other methods have spin only where it found one. Wavenumbers are with the slab held still, so by the reduced mass the stretch of a bond to one of its atoms is too low, by up to about half where that atom is much the lighter. Reactants and products are each at their lowest found, and apart, from runs that aren't among those timed here. Atoms count as bonded within 1.22 times the sum of their covalent radii plus 0.1 Å, and hollows of different stacking aren't told apart.", "search": "The learned potential PET-MAD began 18 scans and 40 guesses with the bonds half made, and refined the lowest, which it also tried at 24 other places. Another learned potential climbed from 32 copies of the lowest tops. DFT tried 3 of the lowest paths, and a lower one may exist. Moves between sites and conformers are taken to be faster than the step. One calculator jumped between all these structures, which is the likely cause of any warning on its trajectory's energy.", "known_errors": ["Against 15 barriers of small molecules on Ru, Rh, Ir and NiAl, derived from measurements (three are those of functionals that match molecular beams, one of them RPBE), the mean absolute error was 0.41 eV (46% of the mean size) in rev-vdW-DF2, 0.50 (55%) in r²SCAN+rVV10, 0.35 (39%) in optB88-vdW and 0.16 (18%) in RPBE. On average rev-vdW-DF2 put the 7 from the gas 0.56 eV (77%) too low, the 5 splittings on the surface 0.29 eV (31%) too low and the 3 recombinations 0.28 eV (22%) too high. In rev-vdW-DF2, 29 differences between them of over 0.2 eV (0.87 on average) were 58% off, and 86% had the right sign. So rev-vdW-DF2 missed our pass mark (0.2 eV and 25%, with differences under 50% off and 85% right in sign). RPBE met it. Trends between faces are barely tested. No measured case had a halogen, a precursor or a large ligand, or was on Mo or a silicide.", "A random 162 steps were searched again on PET-MAD alone, about three times as hard and from another seed. In rev-vdW-DF2 its top was over 0.1 eV lower (about 14% of a typical barrier) in 24, and that much higher in 11. Only 10 of the lower ones were converged saddles that lead to the products, and those were at most 0.5 eV lower.", "As a test of the program alone, VASP made r²SCAN+rVV10 single points on the same structures for 1099 steps of smaller fragments without spin. Its barriers differed from our DFT code's by a mean 0.004 eV (0.6% of their mean size), and by at most 0.03."], "outcome": "The top is a saddle that was converged on DFT's forces, with a negative curvature along its mode. DFT relaxations from its two sides gave the structures before and after it. Those could stop at 0.05 eV/Å, so either may be a shelf and no true minimum.", "top_above_the_reactants_eV": {"rev-vdW-DF2": 0.49, "r²SCAN+rVV10": 0.42, "optB88-vdW": 0.52, "RPBE": 0.54, "range": "0.12 eV, 24% of their mean size (0.10 eV without RPBE)"}, "reaction_energy_eV": {"rev-vdW-DF2": -0.34, "r²SCAN+rVV10": -0.48, "optB88-vdW": -0.32, "RPBE": -0.28, "range": "0.20 eV, 56% of their mean size (0.16 eV without RPBE)", "signs": "agree"}, "rates": {"about": "By transition-state theory, at kT/h over the highest in free energy of the top and the two sides, with no tunnelling, diffusion or count of equivalent paths. Where two fragments meet, a constant is per site, and is to be multiplied by both coverages. The adsorbate's atoms vibrate harmonically on a rigid slab, with imaginary modes and those under 50 cm⁻¹ raised to that, which understates the entropy of what is loosely bound.", "°C": [200, 300, 400], "forward": {"rev-vdW-DF2_zero_point_change_to_the_top_eV": -0.12, "rev-vdW-DF2_prefactor_over_the_top_at_300_°C_per_s": "6.8e+12", "log10_rate_constant_per_s": {"rev-vdW-DF2": [8.8, 9.6, 10.1], "r²SCAN+rVV10": [9.6, 10.2, 10.6], "optB88-vdW": [8.5, 9.3, 9.9], "RPBE": [8.2, 9.1, 9.7], "range": [1.4, 1.1, 0.9], "range_without_RPBE": [1.1, 0.9, 0.7]}}, "backward": {"rev-vdW-DF2_zero_point_change_to_the_top_eV": 0.0, "rev-vdW-DF2_prefactor_over_the_top_at_300_°C_per_s": "6.6e+12", "log10_rate_constant_per_s": {"rev-vdW-DF2": [4.0, 5.6, 6.7], "r²SCAN+rVV10": [3.2, 4.9, 6.1], "optB88-vdW": [4.0, 5.5, 6.6], "RPBE": [4.1, 5.6, 6.7], "range": [0.9, 0.7, 0.6], "range_without_RPBE": [0.8, 0.7, 0.6]}}}, "in_rev-vdW-DF2": {"apart": {"CCHCHCHCHC*": "C to 4 Ir (×2); C to 1 Ir (×4)", "CCHCHCHCC*": "C to 3 Ir; C to 2 Ir; C to 1 Ir (×3); C to 4 Ir", "H*": "H to 2 Ir"}, "along_the_path": {"before": {"eV_against_the_top_on_the_structures_mesh": -0.47, "parting_C2–H3_Å": 1.1, "bonded": "C to 4 Ir (×2); C to 1 Ir (×4)"}, "top": {"eV_against_the_top_on_the_structures_mesh": 0.0, "parting_C2–H3_Å": 1.41, "bonded": "C to 2 Ir (×2); H to 1 Ir; C to 1 Ir (×3); C to 4 Ir"}, "after": {"eV_against_the_top_on_the_structures_mesh": -0.71, "parting_C2–H3_Å": 2.79, "bonded": "C to 2 Ir (×2); H to 2 Ir; C to 1 Ir (×3); C to 4 Ir"}}, "at_the_top": {"bonds_to_the_slab_Å": {"C1–Ir(s)": [2.0, 2.02], "C2–Ir(s)": [2.12, 2.18], "H3–Ir(s)": [1.69], "C4–Ir(s)": [2.19], "C6–Ir(s)": [2.16], "C8–Ir(s)": [2.18], "C10–Ir(s)": [2.1, 2.16, 2.17, 2.3]}, "own_bonds_Å": {"C1–C2": 1.44, "C2–C4": 1.45, "C4–C6": 1.5, "C6–C8": 1.52, "C8–C10": 1.46}, "bader_charge_e": -0.9, "bader_charges_e": {"C1": -0.29, "C2": -0.24, "C4": -0.06, "C6": -0.07, "C8": -0.05, "C10": -0.44}, "work_function_eV": {"clean": 5.81, "with_it": 5.05}, "d_band_centre_of_the_bonded_atoms_when_clean_eV": -2.02, "largest_move_of_a_slab_atom_Å": 0.21, "wavenumbers_cm-1": "666i 203 257 319 329 374 410 440 461 477 528 564 579 644 723 782 815 862 912 999 1073 1099 1213 1219 1274 1331 1838 2976 2980 3038", "structure_Å": "C1 0.00 0.00 1.21; C2 -0.10 1.39 1.58; H3 -1.42 1.84 1.79; C4 0.88 2.33 2.10; H5 1.64 1.91 2.78; C6 0.81 3.82 2.06; H7 1.59 4.25 2.70; C8 -0.41 4.72 1.97; H9 -1.15 4.77 2.78; C10 -0.12 5.84 1.08; Ir(s) -1.40 -0.98 0.12; Ir(s) 1.33 -1.02 0.12; Ir(s) -1.59 1.77 0.11; Ir(s) 1.42 1.74 0.06; Ir(s) 1.36 4.41 0.05; Ir(s) -1.42 4.43 0.06; Ir(s) -1.41 7.16 0.07; Ir(s) 1.29 7.13 0.08"}}, "run_times": ["a search for a fragment's poses with the learned potential PET-MAD (90 atoms): 1,062 s on 16 vCPUs (Intel Xeon).", "a search for a step's saddles with the learned potential PET-MAD (90 atoms): 1,398 s on 16 vCPUs (Intel Xeon).", "rev-vdW-DF2 search for a saddle and its ends in our DFT code, with the learned potential PET-MAD choosing the steps (90 atoms): 2,042 s on 16 vCPUs (Intel Xeon).", "rev-vdW-DF2 relaxation of a slab in our DFT code (80 atoms): 58 s on 16 vCPUs (Intel Xeon).", "rev-vdW-DF2 single point on a slab in our DFT code, with a search for lower electronic states, 3 runs (80 to 90 atoms): 29 to 641 s each on 16 vCPUs (AMD EPYC).", "r²SCAN+rVV10 single point on a slab in our DFT code, with a search for lower electronic states, 2 runs (80 to 90 atoms): 193 to 660 s each on 16 vCPUs (AMD EPYC, Intel Xeon).", "optB88-vdW single point on a slab in our DFT code, with a search for lower electronic states, 2 runs (80 to 90 atoms): 49 to 95 s each on 16 vCPUs (AMD EPYC).", "RPBE single point on a slab in our DFT code, with a search for lower electronic states, 2 runs (80 to 90 atoms): 56 to 75 s each on 16 vCPUs (AMD EPYC).", "searches for saddles and their ends with a learned potential, and not DFT (90 atoms): 9 s on one shared H100.", "rev-vdW-DF2 force constants of an adsorbate by finite differences in our DFT code, 2 runs (90 atoms): 639 to 815 s each on 16 vCPUs (AMD EPYC)."]}